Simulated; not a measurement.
{"formula": "CrCo2Pt3", "space_group": "Cmmm", "property": "magnetic ground state among collinear orders", "method": {"name": "r²SCAN", "program": "dft", "known_error": "On metals of V to Ni other than oxides and halides in our tests, it told rightly whether a magnet has a net moment or is an antiferromagnet in 82 of 96, made strong magnets' net moments 14% too large on average, and gave moments to 13 of 22 that have no magnetic order. Its competing phases and elements may have used any of our builds. Put on one zero, their energies agreed within 0.13 meV per atom in nine of ten, but about one magnetic run in fifty ended in another state."}, "notes": ["The moments are spins alone, and a site's is that within a sphere whose radius is about 0.4 of its atom's shortest bond.", "A label such as Co1 counts that element's sites, in the structure's order.", "The values with spin–orbit coupling rest on a further run, with no atom moved and the spins started along c. All the others leave it out.", "Moments that are too large can reverse the polarisation's sign, as they do in iron.", "r²SCAN puts the magnetic metals Cr, Fe and Co too low in energy beside many of their compounds, so one that has been made can seem unstable, most of all where that element is among its competing phases.", "In our tests r²SCAN made most magnetic metals' net moments too large, a few by over half. A weak moment can be several times too large, and even a large one may not be real."], "caution": "Some of these results are doubtful; see the notes after them.", "structure": {"cell": {"a": 3.861, "b": 11.527, "c": 7.439}, "sites": [["Cr", "4i", 0, 0.3349, 0], ["Co", "2a", 0, 0, 0], ["Co", "2d", 0, 0, 0.5], ["Co", "4j", 0, 0.3316, 0.5], ["Pt", "4l", 0, 0.5, 0.2548], ["Pt", "8n", 0, 0.1659, 0.2529]], "relaxed_in": "r²SCAN", "starting_structure": "a calculated one from the Alexandria database"}, "values": {"magnetic_order": "ferrimagnetic", "kind_of_order_is_decided_in_this_method": true, "net_moment_μB_per_formula_unit": 4.67, "magnetisation_T": 0.66, "site_moments_μB": {"Cr": [2.91, -3.09], "Co1": 2.12, "Co2": 2.16, "Co3": 2.21, "Pt1": 0.21, "Pt2": 0.23}, "spin_polarisation_at_fermi_level_percent": -6, "with_spin_orbit": {"sizes_of_spin_moments_μB": {"Cr": {"from": 2.9, "to": 3.07}, "Co": 2.17, "Pt": 0.22}, "net_spin_moment_μB_per_formula_unit": 4.65}, "without_it_on_the_same_k_points": {"sizes_of_spin_moments_μB": {"Cr": {"from": 2.91, "to": 3.09}, "Co": 2.18, "Pt": 0.22}, "net_spin_moment_μB_per_formula_unit": 4.69}, "list_of_orders": [{"order": "the ground state's order (spins opposed in none of the Co3–Co3 pairs at 2.60 Å, half of the Co1–Cr pairs at 2.64 Å and none of the Co1–Co2 pairs at 3.72 Å)", "energy_meV_per_magnetic_atom": -73}, {"order": "Co opposed to Cr (spins opposed in none of the Co3–Co3 pairs at 2.60 Å, all of the Co1–Cr pairs at 2.64 Å and none of the Co1–Co2 pairs at 3.72 Å)", "energy_meV_per_magnetic_atom": -51}, {"order": "spins opposed in none of the Co3–Co3 pairs at 2.60 Å, half of the Co1–Cr pairs at 2.64 Å and all of the Co1–Co2 pairs at 3.72 Å", "energy_meV_per_magnetic_atom": -50}, {"order": "spins opposed in all of the Co3–Co3 pairs at 2.60 Å, none of the Co1–Cr pairs at 2.64 Å and none of the Co1–Co2 pairs at 3.72 Å", "energy_meV_per_magnetic_atom": -15.1}, {"order": "parallel spins", "energy_meV_per_magnetic_atom": 0}]}, "ground_state": {"method": "r²SCAN", "program": "dft", "energy_above_hull_meV_per_atom": 44}, "notes_on_the_results": {"notes": ["By their coarse meshes of k-points, the list's energies can be several meV off.", "The polarisation is averaged over about 0.1 eV, and is negative since it favours the minority spin.", "Spins are parallel out to 2.70 Å, and opposed in half of the Co1–Cr pairs at 2.71 Å and in none of the Co2–Co3 pairs at 2.74 Å.", "This is the lowest state found from 43 collinear starts. The list's distances and energies, per Cr or Co atom, are from rougher runs with fewer k-points, on the structure relaxed from parallel spins. With the two compared states relaxed and with the full k-points, this state lies 91 meV per Cr or Co atom below parallel spins. The list leaves out further states, from −43 up.", "By our own fit to the orders' energies, the couplings compete. So a non-collinear order, which this search leaves out, may be lower.", "In its magnetic order, a distortion shifts atoms by up to 0.02 Å, which is averaged out in the structure that is given."]}}